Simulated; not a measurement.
{"material": "amorphous Ga₀.₉Sc₀.₁O₁.₅ on 4H-SiC", "family": "amorphous insulators on GaN and silicon carbide", "design": {"channel": "4H-SiC", "host": "Ga", "guest": "Sc", "share": 0.1, "nitrogen": 0}, "what": "band alignment of amorphous Ga₀.₉Sc₀.₁O₁.₅ on 4H-SiC(0001)", "method": "The line-up is the mean of 10 stacks in r²SCAN, and the insulator's edges are the median of 6 vibrating cells in dielectric-dependent PBE0. All were quenched with the learned potential PET-MAD. The channel's edges are HSE06's, with spin–orbit coupling. The code is our DFT code, but for the channel's lattice and spin–orbit shift and the permittivity, which are VASP's. The interfaces are abrupt, with no interlayer. A stack has a gap if r²SCAN gives it over 0.3 eV at its one k-point. The others are averaged in, and the barriers are unsound if they are the majority. The optical permittivity is from r²SCAN in VASP.", "check_against_measurements": {"summary": "Barriers for holes were compared with 18 photoemission values from three groups, mostly of simple oxides on GaN. A change of insulator within one group's values was 0.63 eV off, against 1.03 eV for predicting no change, but among the metal oxides alone it was hardly better than predicting no change. Barriers for electrons failed the same check (1.6 eV off, no better than no change), and oxynitrides, the interface's own dipole and the other properties are unchecked.", "properties": {"barrier for holes": {"bar": "missed, with an error in a change of 0.63 eV, where 0.5 was allowed and predicting no change gives 1.03", "least_change_taken_as_resolved": "0.65 eV"}}, "failed": {"barrier for electrons": "an error in a change of 1.63 eV, against a bar of 0.50 and 1.60 for predicting no change"}}, "known_limit": "Against 12 measured cases on GaN and SiC, ten of this method's conduction edges were within about 0.8 eV, as often high as low. MgO's was about 3 eV too low, and that of an oxide of Al and Ti 1.5 eV too high. So a change in the barrier for electrons between insulators was no better than predicting none.", "caveats": ["By our own rule, a cell is partly crystallised if its cations' strongest Bragg peak is over half a perfect crystal's. Glassy ones have 0.15 to 0.4 of it, and some lie between.", "The hybrid's gaps of these glasses can miss those of real films by about 2 eV either way. Silica's is 9.9 eV against a measured 8.9 (Afanas'ev and Stesmans, 2000), and MgO's barriers on GaN are 2.3 eV for holes and 0.1 for electrons, against a measured 1.2 and 2.8 (Supardan and colleagues, 2019)."], "percent_of_stacks_with_a_gap": 100.0, "channel_gap_ev": 3.137, "values": {"electron_barrier_ev": -0.804, "hole_barrier_ev": 2.534, "insulator_gap_ev": 4.867, "density_g_cm3": 4.796, "optical_permittivity": 3.409}, "standard_errors_of_sampling": {"electron_barrier_ev": 0.081, "hole_barrier_ev": 0.097, "insulator_gap_ev": 0.068, "density_g_cm3": 0.034, "optical_permittivity": 0.03}, "partly_crystallised_but_counted_with_the_rest": {"stacks": "1 of 10", "cells_of_the_glass": "0 of 6"}, "definitions": "The barrier for holes is the channel's valence edge less the insulator's, and that for electrons is the insulator's conduction edge less the channel's. By our own rule, the glass's valence edge passes over one filled level for every 20 anions, which in oxides usually puts it 0.2 to 0.7 eV under the highest, and with nitrogen can put it further. Its conduction edge passes over up to as many empty levels that are spread over fewer than ten atoms.", "run_times": ["r²SCAN and HSE06 on the channel's crystal in our DFT code (8 atoms): 8 s on 16 vCPUs (Intel Xeon).", "melt, quench and vibrations of the glass with PET-MAD, 6 runs (125 atoms): 2,678 to 3,683 s each on 4 vCPUs (AMD EPYC).", "r²SCAN relaxation of the glass in our DFT code, 6 runs (125 atoms): 161 to 437 s each on 16 vCPUs (AMD EPYC, Intel Xeon).", "levels of the glass in our DFT code, once with HSE06 and twice with dielectric-dependent PBE0, 6 runs (125 atoms): 468 to 979 s each on 16 vCPUs (AMD EPYC, Intel Xeon).", "melt and quench of the insulator on the channel with PET-MAD, 10 runs (295 atoms): 1,251 to 1,801 s each on 16 vCPUs (AMD EPYC, Intel Xeon).", "r²SCAN relaxation of the stack in our DFT code, 10 runs (391 atoms): 218 to 850 s each on 16 vCPUs (Intel Xeon)."]}